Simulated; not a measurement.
{"formula": "ScNi3Si2", "space_group": "C2/m", "property": "plasma frequency and Fermi velocity", "method": {"name": "r²SCAN", "program": "The DFT code and BoltzTraP2 26.3.1", "known_error": "In our tests on 28 metals, its plasma frequencies missed the measured ones by 13% in the median and were mostly too high, most of all in the magnets Fe and FeSn, at 1.7 and 2.6 times the measured."}, "notes": ["BoltzTraP2 interpolated the bands from 1897 irreducible k-points. The sums over the Fermi surface are at 300 K, without spin–orbit coupling. The plasma frequency is Drude's, unscreened. All electrons are taken to have one mean free path λ, which isn't calculated. Correlations that make electrons heavier are left out.", "These are the figures of the magnetic order that is given, and can change much with that order."], "caution": "The crystal's structure or ground state is in some doubt; see the notes after the results.", "structure": {"cell": {"a": 14.938, "b": 3.65, "c": 9.024, "beta": 108.02}, "sites": [["Sc", "2a", 0, 0, 0], ["Sc", "4i", 0.1556, 0, 0.6962], ["Ni", "2d", 0, 0.5, 0.5], ["Ni", "4i", 0.0437, 0, 0.3369], ["Ni", "4i", 0.2159, 0, 0.3924], ["Ni", "4i", 0.3202, 0, 0.0308], ["Ni", "4i", 0.38, 0, 0.8015], ["Si", "4i", 0.199, 0, 0.133], ["Si", "4i", 0.3616, 0, 0.5461], ["Si", "4i", 0.463, 0, 0.2203]], "relaxed_in": "r²SCAN", "starting_structure": "a calculated one from the Alexandria database"}, "values": {"plasma_frequency_eV": 2.81, "rms_fermi_velocity_1e5_m_per_s": 2.85, "resistivity_times_mean_free_path_1e-16_ohm_m2": 19.3, "lowest_plasma_frequency_eV": 2.36, "highest_plasma_frequency_eV": 3.17, "resistivity_times_mean_free_path_along_best_axis_1e-16_ohm_m2": 14.9, "resistivity_times_mean_free_path_along_worst_axis_1e-16_ohm_m2": 25.9, "spin_polarisation_of_current_percent": 4}, "ground_state": {"method": "r²SCAN", "program": "dft", "energy_above_hull_meV_per_atom": 7, "magnetic_order": "ferromagnetic", "kind_of_order_is_decided_in_this_method": false}, "notes_on_the_results": {"notes": ["The plasma frequency is 3.17 eV along b, 2.84 at 13° from the normal to the bc plane and 2.36 at 13° from c, with a root mean square of 2.81.", "The resistivity times λ is 14.9 × 10⁻¹⁶ Ω m² along b, 20.1 at 19° from the normal to the bc plane and 25.9 at 19° from c, with a harmonic mean of 19.3.", "The mean plasma frequency is 2.03 eV for the majority spin and 1.95 eV for the minority spin, which add in squares. In these sums the two spins have 0.26 and 0.23 states per eV and atom, with root-mean-square velocities of 2.83 and 2.87 × 10⁵ m/s. With one relaxation time, the current's spin polarisation is 4%, in favour of the majority spin.", "The remaining notes are on the crystal's structure and ground state.", "The magnetic order is undecided, since the lowest states are too close to rank with confidence. DFT often gives a metal weak moments that the real one lacks, so this one's may not be real."]}, "run_times": {"this_property": ["r²SCAN single point with band energies, 13 runs (18 atoms, 432 k-points, spin-polarised): from 54 s (bands at 316 k-points) to 1.9 min (bands at 320 k-points) on 16 vCPUs, summing to 15 min.", "BoltzTraP2, band interpolation and Boltzmann transport, 4 runs (18 atoms): from 4 s (18 bands, 104 irreducible k-points) to 18 s (20 bands, 1,897 irreducible k-points) on 4 vCPUs (Intel Xeon), summing to 33 s.", "Together these used 4.1 vCPU-hours."]}}